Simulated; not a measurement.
{"formula": "Ca6AlSi2", "space_group": "Immm", "property": "electric field gradients and quadrupole couplings", "method": {"name": "r²SCAN", "program": "dft", "known_error": "In our tests on 74 crystals, none a known magnet or with a U, 83 quadrupole couplings lay typically 10% from the measured ones, but small ones can be far off, and in four salts with nearly degenerate d orbitals Fe's Mössbauer splittings were mostly 1.6 to 3 times too large."}, "notes": ["The gradients are for atoms at rest. Vzz is the tensor's principal value of largest size. A coupling is the size of eQVzz/h, for the isotope's tabulated quadrupole moment Q (Stone, IAEA, INDC(NDS)-0833, 2021). A site's number counts its element's sites in the structure's order.", "The gradients are those of the magnetic state, whose order, uneven filling of the orbitals or slight distortion can give a site a gradient or an asymmetry that the structure's symmetry forbids. Where it makes a site's atoms differ, the largest is given. An NQR line leaves out the hyperfine field of that order, which would split it."], "caution": "Some of these results are doubtful; see the notes after them.", "values": {"sites": {"Ca1": {"Vzz_1e21_V_per_m2": 3.37, "asymmetry": 0.84, "isotope": "43Ca", "quadrupole_coupling_size_MHz": 3.32, "highest_NQR_line_MHz": 0.659}, "Ca2": {"Vzz_1e21_V_per_m2": 0.74, "asymmetry": 0.47, "isotope": "43Ca", "quadrupole_coupling_size_MHz": 0.728, "highest_NQR_line_MHz": 0.152}, "Ca3": {"Vzz_1e21_V_per_m2": -3.14, "asymmetry": 0.13, "isotope": "43Ca", "quadrupole_coupling_size_MHz": 3.1, "highest_NQR_line_MHz": 0.663}, "Al1": {"Vzz_1e21_V_per_m2": 2.48, "asymmetry": 0.38, "Vzz_axis": "along b (towards a neighbouring Si)", "isotope": "27Al", "quadrupole_coupling_size_MHz": 8.81, "highest_NQR_line_MHz": 2.57}, "Al2": {"Vzz_1e21_V_per_m2": -0.29, "asymmetry": 0.2, "Vzz_axis": "along c", "isotope": "27Al", "quadrupole_coupling_size_MHz": 1.03, "highest_NQR_line_MHz": 0.307}, "Si1": {"Vzz_1e21_V_per_m2": 6.14, "asymmetry": 0.2}, "Si2": {"Vzz_1e21_V_per_m2": 1.72, "asymmetry": 0.23}}}, "structure": {"cell": {"a": 9.876, "b": 9.907, "c": 10.819}, "sites": [["Ca", "8l", 0, 0.1935, 0.2484], ["Ca", "8m", 0.3149, 0, 0.3339], ["Ca", "8n", 0.2786, 0.1806, 0], ["Al", "2a", 0, 0, 0], ["Al", "2c", 0.5, 0.5, 0], ["Si", "4g", 0, 0.3257, 0], ["Si", "4j", 0.5, 0, 0.1119]], "relaxed_in": "r²SCAN", "starting_structure": "a calculated one from the Alexandria database"}, "ground_state": {"method": "r²SCAN", "program": "dft", "energy_above_hull_meV_per_atom": 65, "magnetic_order": "ferromagnetic", "kind_of_order_is_decided_in_this_method": false}, "notes_on_the_results": {"notes": ["By Löwdin's projections, Al1's p orbital along the axis of Vzz holds 0.65 electrons, and the two across it 1.02 each on average; Al2's p orbital along the axis of Vzz holds 1.01 electrons, and the two across it 1.02 each on average. These counts move charge from anions to cations, so they compare only between sites with like neighbours, and to about 0.03 electron. In our tests such counts followed large changes of a gradient, but not always those of about 10%.", "At Ca1, Ca2, Ca3, Si1 and Si2, a coarser mesh of k-points may change the gradient by up to a quarter, or by 0.04 × 10²¹ V/m² where it is small.", "Where the asymmetry is near 1, Vzz's sign and axis say little.", "The remaining notes are on the crystal's structure and ground state.", "The magnetic order is undecided, since a rougher run with opposed spins, which are slight within the atomic spheres, ended near or below parallel spins and wasn't followed up. DFT often gives a metal weak moments that the real one lacks, so this one's may not be real."]}, "run_times": {"this_property": ["r²SCAN single point with electric field gradients, 2 runs (18 atoms, spin-polarised): 50 s (192 k-points) and 1.9 min (384 k-points) on 16 vCPUs (AMD EPYC).", "r²SCAN single point (18 atoms, 192 k-points, spin-polarised): 58 s on 16 vCPUs (AMD EPYC).", "Together these used 59 vCPU-minutes."]}}